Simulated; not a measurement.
{"material": "amorphous Ti₀.₈B₀.₂O₁.₃₈N₀.₃₅ on GaN", "family": "amorphous insulators on GaN and silicon carbide", "design": {"channel": "GaN", "host": "Ti", "guest": "B", "share": 0.2, "nitrogen": 0.2}, "what": "one periodic stack of amorphous Ti₀.₈B₀.₂O₁.₃₈N₀.₃₅ and GaN(0001), with two interfaces", "formula": "Ga120Ti36B9H18N137O69", "method": "Quenched from the melt with the learned potential PET-MAD, and partly relaxed in r²SCAN with the channel's inner planes held. The barriers use this stack's line-up, HSE06 edges for the channel, and dielectric-dependent PBE0 edges for the vibrating glass. The channel is two mirrored halves, whose backs are capped with hydrogen and face each other across a gap.", "check_against_measurements": {"summary": "Barriers for holes were compared with 18 photoemission values from three groups, mostly of simple oxides on GaN. A change of insulator within one group's values was 0.63 eV off, against 1.03 eV for predicting no change, but among the metal oxides alone it was hardly better than predicting no change. Barriers for electrons failed the same check (1.6 eV off, no better than no change), and oxynitrides, the interface's own dipole and the other properties are unchecked.", "properties": {"barrier for holes": {"bar": "missed, with an error in a change of 0.63 eV, where 0.5 was allowed and predicting no change gives 1.03", "least_change_taken_as_resolved": "0.65 eV"}}, "failed": {"barrier for electrons": "an error in a change of 1.63 eV, against a bar of 0.50 and 1.60 for predicting no change"}}, "known_limit": "Against 12 measured cases on GaN and SiC, ten of this method's conduction edges were within about 0.8 eV, as often high as low. MgO's was about 3 eV too low, and that of an oxide of Al and Ti 1.5 eV too high. So a change in the barrier for electrons between insulators was no better than predicting none.", "caveats": ["By our own rule, a cell is partly crystallised if its cations' strongest Bragg peak is over half a perfect crystal's. Glassy ones have 0.15 to 0.4 of it, and some lie between.", "The hybrid's gaps of these glasses can miss those of real films by about 2 eV either way. Silica's is 9.9 eV against a measured 8.9 (Afanas'ev and Stesmans, 2000), and MgO's barriers on GaN are 2.3 eV for holes and 0.1 for electrons, against a measured 1.2 and 2.8 (Supardan and colleagues, 2019)."], "against_photoemission": "This very pair wasn't compared. In the check's TiO₂ on GaN, the insulator's conduction edge over the channel's valence edge is 0.53 eV above one group's measured value, and the barrier for holes is 0.34 eV above one group's measured value. Nitrogen moves the valence edge, and this design may miss by another amount.", "quench_ps": 13.8, "partly_crystallised": false, "strongest_bragg_peak_of_the_cations": 0.155, "barriers_ev": {"electrons": 0.582, "holes": 0.238}, "r2scan_gap_at_one_k_point_ev": 2.044, "largest_force_left_ev_angstrom": 0.114, "structure_from_learned_potential": {"lattice_angstrom": [[9.567, 5.524, 0.0], [-9.567, 5.524, 0.0], [0.0, 0.0, 46.487]], "sites_fractional": [["Ga", 0.0026, 0.5047, 0.6025], ["Ga", 0.1627, 0.8354, 0.6003], ["Ga", 0.002, 0.0063, 0.6049], ["Ga", 0.1678, 0.3376, 0.6022], ["Ga", 0.3376, 0.677, 0.602], ["Ga", 0.3334, 0.1711, 0.6031], ["Ga", 0.5048, 0.4997, 0.6061], ["Ga", 0.6726, 0.8372, 0.6015], ["Ga", 0.5045, 0.0028, 0.6025], ["Ga", 0.6675, 0.335, 0.6038], ["Ga", 0.8327, 0.667, 0.6034], ["Ga", 0.8321, 0.1656, 0.603], ["N", 0.1671, 0.6683, 0.5882], ["N", 0.335, 0.0025, 0.5902], ["N", 0.1669, 0.1704, 0.5888], ["N", 0.3385, 0.5064, 0.5915], ["N", 0.5064, 0.8379, 0.5887], ["N", 0.5023, 0.335, 0.5891], ["N", 0.6662, 0.6667, 0.5897], ["N", 0.8373, 0.0046, 0.5886], ["N", 0.6681, 0.1692, 0.5894], ["N", 0.8351, 0.5019, 0.5896], ["N", 0.9943, 0.8373, 0.5892], ["N", 0.9984, 0.3352, 0.5901], ["Ga", 0.1665, 0.6663, 0.5468], ["Ga", 0.3341, 0.0011, 0.5477], ["Ga", 0.1663, 0.1665, 0.5475], ["Ga", 0.3352, 0.5009, 0.5484], ["Ga", 0.5012, 0.8341, 0.5471], ["Ga", 0.5005, 0.334, 0.5478], ["Ga", 0.6662, 0.6659, 0.5479], ["Ga", 0.8346, 0.0008, 0.5473], ["Ga", 0.667, 0.1673, 0.5476], ["Ga", 0.8333, 0.5001, 0.5477], ["Ga", 0.9979, 0.834, 0.5475], ["Ga", 0.9995, 0.3332, 0.5477], ["N", 0.0, 0.5, 0.5339], ["N", 0.1667, 0.8333, 0.5339], ["N", 0.0, 0.0, 0.5339], ["N", 0.1667, 0.3333, 0.5339], ["N", 0.3333, 0.6667, 0.5339], ["N", 0.3333, 0.1667, 0.5339], ["N", 0.5, 0.5, 0.5339], ["N", 0.6667, 0.8333, 0.5339], ["N", 0.5, 0.0, 0.5339], ["N", 0.6667, 0.3333, 0.5339], ["N", 0.8333, 0.6667, 0.5339], ["N", 0.8333, 0.1667, 0.5339], ["Ga", 0.0, 0.5, 0.4918], ["Ga", 0.1667, 0.8333, 0.4918], ["Ga", 0.0, 0.0, 0.4918], ["Ga", 0.1667, 0.3333, 0.4918], ["Ga", 0.3333, 0.6667, 0.4918], ["Ga", 0.3333, 0.1667, 0.4918], ["Ga", 0.5, 0.5, 0.4918], ["Ga", 0.6667, 0.8333, 0.4918], ["Ga", 0.5, 0.0, 0.4918], ["Ga", 0.6667, 0.3333, 0.4918], ["Ga", 0.8333, 0.6667, 0.4918], ["Ga", 0.8333, 0.1667, 0.4918], ["N", 0.1667, 0.6667, 0.4781], ["N", 0.3333, 1.0, 0.4781], ["N", 0.1667, 0.1667, 0.4781], ["N", 0.3333, 0.5, 0.4781], ["N", 0.5, 0.8333, 0.4781], ["N", 0.5, 0.3333, 0.4781], ["N", 0.6667, 0.6667, 0.4781], ["N", 0.8333, 1.0, 0.4781], ["N", 0.6667, 0.1667, 0.4781], ["N", 0.8333, 0.5, 0.4781], ["N", 0.0, 0.8333, 0.4781], ["N", 1.0, 0.3333, 0.4781], ["Ga", 0.1667, 0.6667, 0.436], ["Ga", 0.3333, 1.0, 0.436], ["Ga", 0.1667, 0.1667, 0.436], ["Ga", 0.3333, 0.5, 0.436], ["Ga", 0.5, 0.8333, 0.436], ["Ga", 0.5, 0.3333, 0.436], ["Ga", 0.6667, 0.6667, 0.436], ["Ga", 0.8333, 1.0, 0.436], ["Ga", 0.6667, 0.1667, 0.436], ["Ga", 0.8333, 0.5, 0.436], ["Ga", 0.0, 0.8333, 0.436], ["Ga", 1.0, 0.3333, 0.436], ["N", 0.0, 0.5, 0.4222], ["N", 0.1667, 0.8333, 0.4222], ["N", 0.0, 0.0, 0.4222], ["N", 0.1667, 0.3333, 0.4222], ["N", 0.3333, 0.6667, 0.4222], ["N", 0.3333, 0.1667, 0.4222], ["N", 0.5, 0.5, 0.4222], ["N", 0.6667, 0.8333, 0.4222], ["N", 0.5, 0.0, 0.4222], ["N", 0.6667, 0.3333, 0.4222], ["N", 0.8333, 0.6667, 0.4222], ["N", 0.8333, 0.1667, 0.4222], ["Ga", 0.0, 0.5, 0.3801], ["Ga", 0.1667, 0.8333, 0.3801], ["Ga", 0.0, 0.0, 0.3801], ["Ga", 0.1667, 0.3333, 0.3801], ["Ga", 0.3333, 0.6667, 0.3801], ["Ga", 0.3333, 0.1667, 0.3801], ["Ga", 0.5, 0.5, 0.3801], ["Ga", 0.6667, 0.8333, 0.3801], ["Ga", 0.5, 0.0, 0.3801], ["Ga", 0.6667, 0.3333, 0.3801], ["Ga", 0.8333, 0.6667, 0.3801], ["Ga", 0.8333, 0.1667, 0.3801], ["N", 0.1667, 0.6667, 0.3663], ["N", 0.3333, 1.0, 0.3663], ["N", 0.1667, 0.1667, 0.3663], ["N", 0.3333, 0.5, 0.3663], ["N", 0.5, 0.8333, 0.3663], ["N", 0.5, 0.3333, 0.3663], ["N", 0.6667, 0.6667, 0.3663], ["N", 0.8333, 1.0, 0.3663], ["N", 0.6667, 0.1667, 0.3663], ["N", 0.8333, 0.5, 0.3663], ["N", 0.0, 0.8333, 0.3663], ["N", 1.0, 0.3333, 0.3663], ["H", 0.3333, 1.0, 0.3444], ["H", 0.1667, 0.1667, 0.3444], ["H", 0.3333, 0.5, 0.3444], ["H", 0.5, 0.8333, 0.3444], ["H", 0.6667, 0.6667, 0.3444], ["H", 0.6667, 0.1667, 0.3444], ["H", 0.8333, 0.5, 0.3444], ["H", 0.0, 0.8333, 0.3444], ["H", 1.0, 0.3333, 0.3444], ["Ga", 0.997, 0.4951, 0.0009], ["Ga", 0.1641, 0.8269, 0.9984], ["Ga", 0.9975, 0.9926, 0.0012], ["Ga", 0.1643, 0.3298, 0.0004], ["Ga", 0.3306, 0.6597, 0.9993], ["Ga", 0.3319, 0.162, 0.0074], ["Ga", 0.4981, 0.4961, 0.0002], ["Ga", 0.6622, 0.822, 0.9998], ["Ga", 0.4982, 0.9918, 0.9982], ["Ga", 0.6676, 0.3339, 0.9999], ["Ga", 0.834, 0.6615, 0.0003], ["Ga", 0.8297, 0.1562, 0.9975], ["N", 0.1648, 0.6623, 0.0136], ["N", 0.3332, 0.995, 0.0133], ["N", 0.1653, 0.1639, 0.0144], ["N", 0.3296, 0.4939, 0.0142], ["N", 0.4967, 0.8257, 0.014], ["N", 0.4979, 0.3298, 0.0142], ["N", 0.6663, 0.6595, 0.0139], ["N", 0.8293, 0.9924, 0.0135], ["N", 0.6654, 0.1623, 0.0116], ["N", 0.834, 0.496, 0.0155], ["N", 0.0024, 0.8305, 0.0139], ["N", 0.9936, 0.3242, 0.0131], ["Ga", 0.1666, 0.6661, 0.0555], ["Ga", 0.3335, 0.9971, 0.0562], ["Ga", 0.1652, 0.1668, 0.0568], ["Ga", 0.3329, 0.4998, 0.0558], ["Ga", 0.4996, 0.832, 0.0555], ["Ga", 0.5017, 0.3349, 0.0566], ["Ga", 0.6672, 0.6663, 0.0558], ["Ga", 0.8322, 0.9992, 0.0556], ["Ga", 0.667, 0.1661, 0.0547], ["Ga", 0.834, 0.5, 0.0564], ["Ga", 0.0007, 0.8326, 0.0557], ["Ga", 0.9984, 0.3319, 0.0555], ["N", 0.0, 0.5, 0.0696], ["N", 0.1667, 0.8333, 0.0696], ["N", 0.0, 0.0, 0.0696], ["N", 0.1667, 0.3333, 0.0696], ["N", 0.3333, 0.6667, 0.0696], ["N", 0.3333, 0.1667, 0.0696], ["N", 0.5, 0.5, 0.0696], ["N", 0.6667, 0.8333, 0.0696], ["N", 0.5, 0.0, 0.0696], ["N", 0.6667, 0.3333, 0.0696], ["N", 0.8333, 0.6667, 0.0696], ["N", 0.8333, 0.1667, 0.0696], ["Ga", 0.0, 0.5, 0.1117], ["Ga", 0.1667, 0.8333, 0.1117], ["Ga", 0.0, 0.0, 0.1117], ["Ga", 0.1667, 0.3333, 0.1117], ["Ga", 0.3333, 0.6667, 0.1117], ["Ga", 0.3333, 0.1667, 0.1117], ["Ga", 0.5, 0.5, 0.1117], ["Ga", 0.6667, 0.8333, 0.1117], ["Ga", 0.5, 0.0, 0.1117], ["Ga", 0.6667, 0.3333, 0.1117], ["Ga", 0.8333, 0.6667, 0.1117], ["Ga", 0.8333, 0.1667, 0.1117], ["N", 0.1667, 0.6667, 0.1255], ["N", 0.3333, 1.0, 0.1255], ["N", 0.1667, 0.1667, 0.1255], ["N", 0.3333, 0.5, 0.1255], ["N", 0.5, 0.8333, 0.1255], ["N", 0.5, 0.3333, 0.1255], ["N", 0.6667, 0.6667, 0.1255], ["N", 0.8333, 1.0, 0.1255], ["N", 0.6667, 0.1667, 0.1255], ["N", 0.8333, 0.5, 0.1255], ["N", 0.0, 0.8333, 0.1255], ["N", 1.0, 0.3333, 0.1255], ["Ga", 0.1667, 0.6667, 0.1676], ["Ga", 0.3333, 1.0, 0.1676], ["Ga", 0.1667, 0.1667, 0.1676], ["Ga", 0.3333, 0.5, 0.1676], ["Ga", 0.5, 0.8333, 0.1676], ["Ga", 0.5, 0.3333, 0.1676], ["Ga", 0.6667, 0.6667, 0.1676], ["Ga", 0.8333, 1.0, 0.1676], ["Ga", 0.6667, 0.1667, 0.1676], ["Ga", 0.8333, 0.5, 0.1676], ["Ga", 0.0, 0.8333, 0.1676], ["Ga", 1.0, 0.3333, 0.1676], ["N", 0.0, 0.5, 0.1814], ["N", 0.1667, 0.8333, 0.1814], ["N", 0.0, 0.0, 0.1814], ["N", 0.1667, 0.3333, 0.1814], ["N", 0.3333, 0.6667, 0.1814], ["N", 0.3333, 0.1667, 0.1814], ["N", 0.5, 0.5, 0.1814], ["N", 0.6667, 0.8333, 0.1814], ["N", 0.5, 0.0, 0.1814], ["N", 0.6667, 0.3333, 0.1814], ["N", 0.8333, 0.6667, 0.1814], ["N", 0.8333, 0.1667, 0.1814], ["Ga", 0.0, 0.5, 0.2235], ["Ga", 0.1667, 0.8333, 0.2235], ["Ga", 0.0, 0.0, 0.2235], ["Ga", 0.1667, 0.3333, 0.2235], ["Ga", 0.3333, 0.6667, 0.2235], ["Ga", 0.3333, 0.1667, 0.2235], ["Ga", 0.5, 0.5, 0.2235], ["Ga", 0.6667, 0.8333, 0.2235], ["Ga", 0.5, 0.0, 0.2235], ["Ga", 0.6667, 0.3333, 0.2235], ["Ga", 0.8333, 0.6667, 0.2235], ["Ga", 0.8333, 0.1667, 0.2235], ["N", 0.1667, 0.6667, 0.2372], ["N", 0.3333, 1.0, 0.2372], ["N", 0.1667, 0.1667, 0.2372], ["N", 0.3333, 0.5, 0.2372], ["N", 0.5, 0.8333, 0.2372], ["N", 0.5, 0.3333, 0.2372], ["N", 0.6667, 0.6667, 0.2372], ["N", 0.8333, 1.0, 0.2372], ["N", 0.6667, 0.1667, 0.2372], ["N", 0.8333, 0.5, 0.2372], ["N", 0.0, 0.8333, 0.2372], ["N", 1.0, 0.3333, 0.2372], ["H", 0.3333, 1.0, 0.2592], ["H", 0.1667, 0.1667, 0.2592], ["H", 0.3333, 0.5, 0.2592], ["H", 0.5, 0.8333, 0.2592], ["H", 0.6667, 0.6667, 0.2592], ["H", 0.6667, 0.1667, 0.2592], ["H", 0.8333, 0.5, 0.2592], ["H", 0.0, 0.8333, 0.2592], ["H", 1.0, 0.3333, 0.2592], ["O", 0.9481, 0.2585, 0.7522], ["N", 0.2776, 0.4753, 0.9112], ["B", 0.6811, 0.3279, 0.8577], ["Ti", 0.6846, 0.152, 0.672], ["N", 0.0355, 0.1657, 0.7994], ["O", 0.6667, 0.7653, 0.7347], ["Ti", 0.486, 0.3146, 0.6636], ["N", 0.4607, 0.9599, 0.7334], ["N", 0.8788, 0.6742, 0.7408], ["O", 0.0003, 0.3075, 0.9112], ["O", 0.7642, 0.3254, 0.9211], ["O", 0.4433, 0.7478, 0.7588], ["B", 0.0372, 0.0144, 0.7181], ["Ti", 0.4947, 0.8944, 0.8838], ["O", 0.7749, 0.2867, 0.8639], ["N", 0.5443, 0.7986, 0.8113], ["O", 0.6904, 0.2412, 0.7302], ["O", 0.2912, 0.4856, 0.8141], ["Ti", 0.0636, 0.3912, 0.6723], ["O", 0.3624, 0.9087, 0.901], ["Ti", 0.8363, 0.5057, 0.9441], ["Ti", 0.1482, 0.7164, 0.6628], ["O", 0.3634, 0.2999, 0.6953], ["O", 0.7883, 0.03, 0.8172], ["Ti", 0.3255, 0.8147, 0.9384], ["O", 0.5911, 0.3343, 0.8772], ["Ti", 0.203, 0.5863, 0.8761], ["N", 0.6726, 0.3247, 0.6449], ["O", 0.2402, 0.7058, 0.7262], ["O", 0.4703, 0.501, 0.9616], ["Ti", 0.0547, 0.6747, 0.7301], ["O", 0.1273, 0.3941, 0.8589], ["Ti", 0.0695, 0.5879, 0.815], ["Ti", 0.5769, 0.8856, 0.7231], ["O", 0.9877, 0.4838, 0.9602], ["O", 0.0681, 0.257, 0.6907], ["O", 0.0509, 0.0881, 0.8531], ["N", 0.0084, 0.0481, 0.6453], ["O", 0.3208, 0.3324, 0.8636], ["Ti", 0.1861, 0.2895, 0.8273], ["O", 0.5935, 0.5963, 0.8475], ["O", 0.7133, 0.1867, 0.794], ["Ti", 0.7843, 0.3902, 0.8007], ["O", 0.1699, 0.6387, 0.9124], ["O", 0.8221, 0.6406, 0.8569], ["O", 0.0124, 0.5209, 0.6434], ["O", 0.9615, 0.4033, 0.8077], ["B", 0.0387, 0.3971, 0.748], ["Ti", 0.3304, 0.8403, 0.764], ["N", 0.9788, 0.483, 0.7389], ["N", 0.3078, 0.6336, 0.9583], ["O", 0.7997, 0.6226, 0.6434], ["O", 0.6755, 0.3917, 0.9635], ["O", 0.5152, 0.9902, 0.6432], ["O", 0.0217, 0.0207, 0.9624], ["O", 0.1546, 0.3475, 0.6423], ["O", 0.9171, 0.9286, 0.7025], ["N", 0.9273, 0.614, 0.8003], ["B", 0.739, 0.6929, 0.8514], ["O", 0.2287, 0.6645, 0.7895], ["O", 0.5014, 0.5779, 0.779], ["O", 0.6936, 0.6779, 0.6813], ["O", 0.1417, 0.818, 0.7601], ["Ti", 0.0103, 0.1453, 0.9414], ["N", 0.3881, 0.7043, 0.863], ["O", 0.7873, 0.8322, 0.8492], ["O", 0.3179, 0.8695, 0.676], ["O", 0.2044, 0.5682, 0.6854], ["Ti", 0.8216, 0.4645, 0.6647], ["Ti", 0.5073, 0.4378, 0.8748], ["Ti", 0.6281, 0.7641, 0.7775], ["O", 0.5434, 0.5403, 0.9055], ["O", 0.7135, 0.8548, 0.6405], ["Ti", 0.503, 0.1362, 0.7255], ["O", 0.9024, 0.6032, 0.9082], ["Ti", 0.1646, 0.3148, 0.8909], ["O", 0.2049, 0.8352, 0.9597], ["O", 0.8071, 0.1347, 0.6431], ["N", 0.0833, 0.1216, 0.9052], ["N", 0.3264, 0.2033, 0.6427], ["O", 0.3484, 0.162, 0.7369], ["N", 0.4964, 0.9571, 0.9582], ["O", 0.7033, 0.4153, 0.7689], ["O", 0.0445, 0.0277, 0.7468], ["O", 0.6466, 0.8023, 0.9601], ["O", 0.8049, 0.8044, 0.7911], ["Ti", 0.8409, 0.1361, 0.7803], ["O", 0.2853, 0.2335, 0.8058], ["Ti", 0.9854, 0.7065, 0.8784], ["Ti", 0.8248, 0.9877, 0.6638], ["O", 0.0428, 0.8989, 0.8808], ["Ti", 0.4563, 0.6003, 0.9339], ["B", 0.3016, 0.6689, 0.7048], ["O", 0.1106, 0.8096, 0.638], ["Ti", 0.3241, 0.5692, 0.7756], ["N", 0.0918, 0.6417, 0.8547], ["B", 0.3982, 0.873, 0.6536], ["Ti", 0.9512, 0.7618, 0.7794], ["Ti", 0.7836, 0.4303, 0.7343], ["B", 0.2954, 0.1879, 0.713], ["O", 0.3315, 0.7455, 0.6386], ["O", 0.1817, 0.4474, 0.7522], ["O", 0.6786, 0.0352, 0.9024], ["O", 0.4413, 0.7322, 0.7014], ["Ti", 0.1502, 0.4935, 0.9388], ["O", 0.6698, 0.3659, 0.8299], ["O", 0.1611, 0.0877, 0.7019], ["Ti", 0.1635, 0.1917, 0.6629], ["N", 0.5403, 0.4959, 0.6462], ["O", 0.8676, 0.3318, 0.6811], ["O", 0.1307, 0.3152, 0.9604], ["Ti", 0.6406, 0.9474, 0.9414], ["B", 0.0595, 0.03, 0.881], ["Ti", 0.9105, 0.9678, 0.8241], ["O", 0.87, 0.6633, 0.9624], ["O", 0.5426, 0.002, 0.8494], ["Ti", 0.1438, 0.1023, 0.7824], ["O", 0.5027, 0.7869, 0.9166], ["N", 0.6934, 0.0106, 0.6923], ["Ti", 0.789, 0.7389, 0.7147], ["O", 0.0173, 0.6783, 0.6908], ["O", 0.5202, 0.1634, 0.6863], ["O", 0.0579, 0.9391, 0.803], ["O", 0.7085, 0.9764, 0.7624], ["O", 0.7293, 0.4678, 0.6976], ["B", 0.674, 0.6022, 0.6567], ["Ti", 0.8086, 0.2342, 0.8996], ["Ti", 0.4536, 0.6433, 0.8334], ["O", 0.8241, 0.1074, 0.9563], ["O", 0.4268, 0.959, 0.7923], ["Ti", 0.5859, 0.994, 0.8137]]}, "structure_after_r2scan": {"lattice_angstrom": [[9.567, 5.524, 0.0], [-9.567, 5.524, 0.0], [0.0, 0.0, 46.487]], "sites_fractional": [["Ga", 0.0029, 0.507, 0.603], ["Ga", 0.1627, 0.8374, 0.6005], ["Ga", 0.0022, 0.0082, 0.6051], ["Ga", 0.168, 0.3402, 0.6026], ["Ga", 0.3376, 0.6791, 0.6025], ["Ga", 0.3339, 0.1734, 0.6037], ["Ga", 0.5058, 0.503, 0.6068], ["Ga", 0.6728, 0.8387, 0.6019], ["Ga", 0.5042, 0.0043, 0.6025], ["Ga", 0.6681, 0.337, 0.6041], ["Ga", 0.833, 0.669, 0.604], ["Ga", 0.8322, 0.167, 0.6028], ["N", 0.1674, 0.6704, 0.5885], ["N", 0.3353, 0.0046, 0.5903], ["N", 0.1674, 0.173, 0.5892], ["N", 0.339, 0.5087, 0.5918], ["N", 0.5066, 0.8396, 0.5889], ["N", 0.5027, 0.3378, 0.5895], ["N", 0.6673, 0.6688, 0.5899], ["N", 0.8375, 0.006, 0.5887], ["N", 0.6681, 0.1707, 0.5895], ["N", 0.8358, 0.5043, 0.5898], ["N", 0.9943, 0.8387, 0.5894], ["N", 0.9986, 0.3373, 0.5903], ["Ga", 0.1664, 0.6665, 0.547], ["Ga", 0.3341, 0.0015, 0.5478], ["Ga", 0.1663, 0.1668, 0.5477], ["Ga", 0.3353, 0.5013, 0.5486], ["Ga", 0.5013, 0.8342, 0.5472], ["Ga", 0.5005, 0.3343, 0.5481], ["Ga", 0.6664, 0.6661, 0.5481], ["Ga", 0.8346, 0.0009, 0.5474], ["Ga", 0.667, 0.1676, 0.5476], ["Ga", 0.8334, 0.5006, 0.5479], ["Ga", 0.9977, 0.8341, 0.5476], ["Ga", 0.9995, 0.3337, 0.5478], ["N", 0.0, 0.5, 0.5339], ["N", 0.1667, 0.8333, 0.5339], ["N", 0.0, 0.0, 0.5339], ["N", 0.1667, 0.3333, 0.5339], ["N", 0.3333, 0.6667, 0.5339], ["N", 0.3333, 0.1667, 0.5339], ["N", 0.5, 0.5, 0.5339], ["N", 0.6667, 0.8333, 0.5339], ["N", 0.5, 0.0, 0.5339], ["N", 0.6667, 0.3333, 0.5339], ["N", 0.8333, 0.6667, 0.5339], ["N", 0.8333, 0.1667, 0.5339], ["Ga", 0.0, 0.5, 0.4918], ["Ga", 0.1667, 0.8333, 0.4918], ["Ga", 0.0, 0.0, 0.4918], ["Ga", 0.1667, 0.3333, 0.4918], ["Ga", 0.3333, 0.6667, 0.4918], ["Ga", 0.3333, 0.1667, 0.4918], ["Ga", 0.5, 0.5, 0.4918], ["Ga", 0.6667, 0.8333, 0.4918], ["Ga", 0.5, 0.0, 0.4918], ["Ga", 0.6667, 0.3333, 0.4918], ["Ga", 0.8333, 0.6667, 0.4918], ["Ga", 0.8333, 0.1667, 0.4918], ["N", 0.1667, 0.6667, 0.4781], ["N", 0.3333, 1.0, 0.4781], ["N", 0.1667, 0.1667, 0.4781], ["N", 0.3333, 0.5, 0.4781], ["N", 0.5, 0.8333, 0.4781], ["N", 0.5, 0.3333, 0.4781], ["N", 0.6667, 0.6667, 0.4781], ["N", 0.8333, 1.0, 0.4781], ["N", 0.6667, 0.1667, 0.4781], ["N", 0.8333, 0.5, 0.4781], ["N", 0.0, 0.8333, 0.4781], ["N", 1.0, 0.3333, 0.4781], ["Ga", 0.1667, 0.6667, 0.436], ["Ga", 0.3333, 1.0, 0.436], ["Ga", 0.1667, 0.1667, 0.436], ["Ga", 0.3333, 0.5, 0.436], ["Ga", 0.5, 0.8333, 0.436], ["Ga", 0.5, 0.3333, 0.436], ["Ga", 0.6667, 0.6667, 0.436], ["Ga", 0.8333, 1.0, 0.436], ["Ga", 0.6667, 0.1667, 0.436], ["Ga", 0.8333, 0.5, 0.436], ["Ga", 0.0, 0.8333, 0.436], ["Ga", 1.0, 0.3333, 0.436], ["N", 0.0, 0.5, 0.4222], ["N", 0.1667, 0.8333, 0.4222], ["N", 0.0, 0.0, 0.4222], ["N", 0.1667, 0.3333, 0.4222], ["N", 0.3333, 0.6667, 0.4222], ["N", 0.3333, 0.1667, 0.4222], ["N", 0.5, 0.5, 0.4222], ["N", 0.6667, 0.8333, 0.4222], ["N", 0.5, 0.0, 0.4222], ["N", 0.6667, 0.3333, 0.4222], ["N", 0.8333, 0.6667, 0.4222], ["N", 0.8333, 0.1667, 0.4222], ["Ga", 0.0, 0.5, 0.3801], ["Ga", 0.1667, 0.8333, 0.3801], ["Ga", 0.0, 0.0, 0.3801], ["Ga", 0.1667, 0.3333, 0.3801], ["Ga", 0.3333, 0.6667, 0.3801], ["Ga", 0.3333, 0.1667, 0.3801], ["Ga", 0.5, 0.5, 0.3801], ["Ga", 0.6667, 0.8333, 0.3801], ["Ga", 0.5, 0.0, 0.3801], ["Ga", 0.6667, 0.3333, 0.3801], ["Ga", 0.8333, 0.6667, 0.3801], ["Ga", 0.8333, 0.1667, 0.3801], ["N", 0.1667, 0.6667, 0.3663], ["N", 0.3333, 1.0, 0.3663], ["N", 0.1667, 0.1667, 0.3663], ["N", 0.3333, 0.5, 0.3663], ["N", 0.5, 0.8333, 0.3663], ["N", 0.5, 0.3333, 0.3663], ["N", 0.6667, 0.6667, 0.3663], ["N", 0.8333, 1.0, 0.3663], ["N", 0.6667, 0.1667, 0.3663], ["N", 0.8333, 0.5, 0.3663], ["N", 0.0, 0.8333, 0.3663], ["N", 1.0, 0.3333, 0.3663], ["H", 0.3333, 1.0, 0.3444], ["H", 0.1667, 0.1667, 0.3444], ["H", 0.3333, 0.5, 0.3444], ["H", 0.5, 0.8333, 0.3444], ["H", 0.6667, 0.6667, 0.3444], ["H", 0.6667, 0.1667, 0.3444], ["H", 0.8333, 0.5, 0.3444], ["H", 0.0, 0.8333, 0.3444], ["H", 1.0, 0.3333, 0.3444], ["Ga", 0.9974, 0.4953, 0.001], ["Ga", 0.1642, 0.8272, 0.9988], ["Ga", 0.9975, 0.9937, 0.001], ["Ga", 0.1643, 0.3303, 0.0009], ["Ga", 0.3311, 0.6609, 0.9994], ["Ga", 0.332, 0.1627, 0.007], ["Ga", 0.4985, 0.4969, 0.9997], ["Ga", 0.662, 0.8228, 0.9996], ["Ga", 0.4988, 0.9928, 0.9983], ["Ga", 0.6682, 0.3352, 1.0], ["Ga", 0.8347, 0.6624, 0.0005], ["Ga", 0.8302, 0.1567, 0.9975], ["N", 0.1651, 0.6626, 0.0139], ["N", 0.3336, 0.9959, 0.0134], ["N", 0.1655, 0.1643, 0.0145], ["N", 0.3304, 0.4947, 0.0143], ["N", 0.4975, 0.8269, 0.0142], ["N", 0.4981, 0.3306, 0.0141], ["N", 0.6665, 0.6603, 0.0138], ["N", 0.8292, 0.9925, 0.0136], ["N", 0.6662, 0.1635, 0.0117], ["N", 0.8347, 0.4971, 0.0156], ["N", 0.0029, 0.8319, 0.0141], ["N", 0.9938, 0.3246, 0.0135], ["Ga", 0.1666, 0.666, 0.0555], ["Ga", 0.3336, 0.9973, 0.0561], ["Ga", 0.1652, 0.1668, 0.0567], ["Ga", 0.3331, 0.5, 0.0558], ["Ga", 0.4996, 0.8321, 0.0555], ["Ga", 0.5016, 0.3351, 0.0564], ["Ga", 0.6671, 0.6665, 0.0556], ["Ga", 0.832, 0.9991, 0.0554], ["Ga", 0.6672, 0.1663, 0.0546], ["Ga", 0.8341, 0.5002, 0.0564], ["Ga", 0.0006, 0.8328, 0.0557], ["Ga", 0.9981, 0.3319, 0.0555], ["N", 0.0, 0.5, 0.0696], ["N", 0.1667, 0.8333, 0.0696], ["N", 0.0, 0.0, 0.0696], ["N", 0.1667, 0.3333, 0.0696], ["N", 0.3333, 0.6667, 0.0696], ["N", 0.3333, 0.1667, 0.0696], ["N", 0.5, 0.5, 0.0696], ["N", 0.6667, 0.8333, 0.0696], ["N", 0.5, 0.0, 0.0696], ["N", 0.6667, 0.3333, 0.0696], ["N", 0.8333, 0.6667, 0.0696], ["N", 0.8333, 0.1667, 0.0696], ["Ga", 0.0, 0.5, 0.1117], ["Ga", 0.1667, 0.8333, 0.1117], ["Ga", 0.0, 0.0, 0.1117], ["Ga", 0.1667, 0.3333, 0.1117], ["Ga", 0.3333, 0.6667, 0.1117], ["Ga", 0.3333, 0.1667, 0.1117], ["Ga", 0.5, 0.5, 0.1117], ["Ga", 0.6667, 0.8333, 0.1117], ["Ga", 0.5, 0.0, 0.1117], ["Ga", 0.6667, 0.3333, 0.1117], ["Ga", 0.8333, 0.6667, 0.1117], ["Ga", 0.8333, 0.1667, 0.1117], ["N", 0.1667, 0.6667, 0.1255], ["N", 0.3333, 1.0, 0.1255], ["N", 0.1667, 0.1667, 0.1255], ["N", 0.3333, 0.5, 0.1255], ["N", 0.5, 0.8333, 0.1255], ["N", 0.5, 0.3333, 0.1255], ["N", 0.6667, 0.6667, 0.1255], ["N", 0.8333, 1.0, 0.1255], ["N", 0.6667, 0.1667, 0.1255], ["N", 0.8333, 0.5, 0.1255], ["N", 0.0, 0.8333, 0.1255], ["N", 1.0, 0.3333, 0.1255], ["Ga", 0.1667, 0.6667, 0.1676], ["Ga", 0.3333, 1.0, 0.1676], ["Ga", 0.1667, 0.1667, 0.1676], ["Ga", 0.3333, 0.5, 0.1676], ["Ga", 0.5, 0.8333, 0.1676], ["Ga", 0.5, 0.3333, 0.1676], ["Ga", 0.6667, 0.6667, 0.1676], ["Ga", 0.8333, 1.0, 0.1676], ["Ga", 0.6667, 0.1667, 0.1676], ["Ga", 0.8333, 0.5, 0.1676], ["Ga", 0.0, 0.8333, 0.1676], ["Ga", 1.0, 0.3333, 0.1676], ["N", 0.0, 0.5, 0.1814], ["N", 0.1667, 0.8333, 0.1814], ["N", 0.0, 0.0, 0.1814], ["N", 0.1667, 0.3333, 0.1814], ["N", 0.3333, 0.6667, 0.1814], ["N", 0.3333, 0.1667, 0.1814], ["N", 0.5, 0.5, 0.1814], ["N", 0.6667, 0.8333, 0.1814], ["N", 0.5, 0.0, 0.1814], ["N", 0.6667, 0.3333, 0.1814], ["N", 0.8333, 0.6667, 0.1814], ["N", 0.8333, 0.1667, 0.1814], ["Ga", 0.0, 0.5, 0.2235], ["Ga", 0.1667, 0.8333, 0.2235], ["Ga", 0.0, 0.0, 0.2235], ["Ga", 0.1667, 0.3333, 0.2235], ["Ga", 0.3333, 0.6667, 0.2235], ["Ga", 0.3333, 0.1667, 0.2235], ["Ga", 0.5, 0.5, 0.2235], ["Ga", 0.6667, 0.8333, 0.2235], ["Ga", 0.5, 0.0, 0.2235], ["Ga", 0.6667, 0.3333, 0.2235], ["Ga", 0.8333, 0.6667, 0.2235], ["Ga", 0.8333, 0.1667, 0.2235], ["N", 0.1667, 0.6667, 0.2372], ["N", 0.3333, 1.0, 0.2372], ["N", 0.1667, 0.1667, 0.2372], ["N", 0.3333, 0.5, 0.2372], ["N", 0.5, 0.8333, 0.2372], ["N", 0.5, 0.3333, 0.2372], ["N", 0.6667, 0.6667, 0.2372], ["N", 0.8333, 1.0, 0.2372], ["N", 0.6667, 0.1667, 0.2372], ["N", 0.8333, 0.5, 0.2372], ["N", 0.0, 0.8333, 0.2372], ["N", 1.0, 0.3333, 0.2372], ["H", 0.3333, 1.0, 0.2592], ["H", 0.1667, 0.1667, 0.2592], ["H", 0.3333, 0.5, 0.2592], ["H", 0.5, 0.8333, 0.2592], ["H", 0.6667, 0.6667, 0.2592], ["H", 0.6667, 0.1667, 0.2592], ["H", 0.8333, 0.5, 0.2592], ["H", 0.0, 0.8333, 0.2592], ["H", 1.0, 0.3333, 0.2592], ["O", 0.9413, 0.2775, 0.7543], ["N", 0.2788, 0.4755, 0.9129], ["B", 0.6765, 0.3375, 0.8607], ["Ti", 0.6802, 0.1523, 0.6707], ["N", 0.0381, 0.1881, 0.8007], ["O", 0.6676, 0.7874, 0.736], ["Ti", 0.4883, 0.3217, 0.6636], ["N", 0.4603, 0.9729, 0.7338], ["N", 0.8767, 0.6925, 0.7412], ["O", 0.001, 0.305, 0.9113], ["O", 0.7711, 0.3265, 0.9223], ["O", 0.4438, 0.7667, 0.7596], ["B", 0.0383, 0.0297, 0.7185], ["Ti", 0.4908, 0.9016, 0.8836], ["O", 0.7729, 0.2971, 0.8646], ["N", 0.551, 0.8244, 0.8132], ["O", 0.6843, 0.2598, 0.7353], ["O", 0.2858, 0.4996, 0.8139], ["Ti", 0.0617, 0.3947, 0.6729], ["O", 0.361, 0.9153, 0.9016], ["Ti", 0.8392, 0.5083, 0.9444], ["Ti", 0.1465, 0.7212, 0.663], ["O", 0.3677, 0.3088, 0.6955], ["O", 0.7924, 0.0561, 0.8199], ["Ti", 0.3265, 0.8181, 0.9385], ["O", 0.5876, 0.3366, 0.8813], ["Ti", 0.1986, 0.5941, 0.8761], ["N", 0.6713, 0.3296, 0.645], ["O", 0.2361, 0.7148, 0.7275], ["O", 0.4747, 0.5055, 0.9613], ["Ti", 0.0532, 0.6932, 0.7307], ["O", 0.1291, 0.4078, 0.8599], ["Ti", 0.0662, 0.61, 0.8155], ["Ti", 0.5691, 0.8915, 0.7227], ["O", 0.9891, 0.4853, 0.9607], ["O", 0.0678, 0.2608, 0.691], ["O", 0.0532, 0.1014, 0.8549], ["N", 0.0076, 0.0511, 0.6455], ["O", 0.33, 0.353, 0.8629], ["Ti", 0.194, 0.3116, 0.8272], ["O", 0.5928, 0.6191, 0.8467], ["O", 0.7092, 0.2085, 0.7972], ["Ti", 0.7764, 0.4079, 0.8037], ["O", 0.1721, 0.6418, 0.9132], ["O", 0.8053, 0.6463, 0.8615], ["O", 0.0126, 0.5268, 0.6439], ["O", 0.9547, 0.4258, 0.8097], ["B", 0.0334, 0.4144, 0.7495], ["Ti", 0.3304, 0.8583, 0.7645], ["N", 0.9742, 0.5022, 0.7412], ["N", 0.3115, 0.6395, 0.9587], ["O", 0.8019, 0.6293, 0.6441], ["O", 0.6776, 0.3948, 0.9637], ["O", 0.5127, 0.9936, 0.6432], ["O", 0.021, 0.0252, 0.9625], ["O", 0.1535, 0.3506, 0.6427], ["O", 0.9174, 0.9447, 0.7031], ["N", 0.9272, 0.6441, 0.8031], ["B", 0.7361, 0.7103, 0.8525], ["O", 0.2302, 0.6817, 0.7907], ["O", 0.4999, 0.6018, 0.7826], ["O", 0.697, 0.6861, 0.6823], ["O", 0.1404, 0.8345, 0.7607], ["Ti", 0.0138, 0.1522, 0.9413], ["N", 0.3841, 0.7119, 0.8633], ["O", 0.7948, 0.8505, 0.8502], ["O", 0.3189, 0.8721, 0.6765], ["O", 0.1979, 0.5718, 0.687], ["Ti", 0.8209, 0.4676, 0.6654], ["Ti", 0.519, 0.4525, 0.8729], ["Ti", 0.6286, 0.7875, 0.7791], ["O", 0.5442, 0.5511, 0.9038], ["O", 0.7107, 0.8562, 0.641], ["Ti", 0.5037, 0.15, 0.726], ["O", 0.9088, 0.6086, 0.909], ["Ti", 0.1694, 0.321, 0.8906], ["O", 0.2069, 0.8362, 0.9605], ["O", 0.8064, 0.1366, 0.6428], ["N", 0.0953, 0.1312, 0.9062], ["N", 0.3268, 0.2077, 0.6432], ["O", 0.3485, 0.1731, 0.7374], ["N", 0.4986, 0.9613, 0.9584], ["O", 0.7056, 0.4436, 0.772], ["O", 0.0451, 0.044, 0.7471], ["O", 0.6427, 0.8029, 0.96], ["O", 0.8071, 0.8281, 0.7922], ["Ti", 0.8374, 0.1561, 0.7828], ["O", 0.2878, 0.2494, 0.8054], ["Ti", 0.979, 0.7146, 0.879], ["Ti", 0.8241, 0.9918, 0.6635], ["O", 0.0427, 0.9069, 0.8815], ["Ti", 0.4607, 0.6068, 0.9339], ["B", 0.2944, 0.6742, 0.706], ["O", 0.1144, 0.8191, 0.6383], ["Ti", 0.3193, 0.5874, 0.7756], ["N", 0.0868, 0.6524, 0.8558], ["B", 0.3966, 0.8746, 0.6537], ["Ti", 0.9508, 0.7858, 0.7804], ["Ti", 0.7798, 0.4495, 0.7366], ["B", 0.2967, 0.1981, 0.7131], ["O", 0.331, 0.7466, 0.6391], ["O", 0.176, 0.462, 0.7529], ["O", 0.6788, 0.0405, 0.9025], ["O", 0.4347, 0.7347, 0.7028], ["Ti", 0.1556, 0.499, 0.9391], ["O", 0.6634, 0.3872, 0.8339], ["O", 0.1624, 0.0981, 0.7022], ["Ti", 0.1626, 0.1957, 0.6627], ["N", 0.5435, 0.5037, 0.6471], ["O", 0.8666, 0.3341, 0.6812], ["O", 0.1305, 0.3182, 0.9614], ["Ti", 0.6413, 0.9511, 0.941], ["B", 0.064, 0.0396, 0.8818], ["Ti", 0.9132, 0.9895, 0.8255], ["O", 0.8739, 0.6659, 0.9629], ["O", 0.5374, 0.0199, 0.8509], ["Ti", 0.142, 0.1217, 0.783], ["O", 0.5015, 0.7939, 0.9165], ["N", 0.6915, 0.0171, 0.6921], ["Ti", 0.7881, 0.7575, 0.7158], ["O", 0.019, 0.6886, 0.6912], ["O", 0.5282, 0.1756, 0.687], ["O", 0.06, 0.96, 0.8041], ["O", 0.7059, 0.997, 0.7658], ["O", 0.7304, 0.4727, 0.698], ["B", 0.6774, 0.6111, 0.6575], ["Ti", 0.8107, 0.2377, 0.8991], ["Ti", 0.4523, 0.6597, 0.8324], ["O", 0.8228, 0.1073, 0.9569], ["O", 0.4236, 0.9742, 0.7932], ["Ti", 0.5837, 0.015, 0.8153]]}, "definitions": "The barrier for holes is the channel's valence edge less the insulator's, and that for electrons is the insulator's conduction edge less the channel's. By our own rule, the glass's valence edge passes over one filled level for every 20 anions, which in oxides usually puts it 0.2 to 0.7 eV under the highest, and with nitrogen can put it further. Its conduction edge passes over up to as many empty levels that are spread over fewer than ten atoms.", "run_times": ["r²SCAN and HSE06 on the channel's crystal (4 atoms): 11 s on 16 vCPUs (Intel Xeon).", "melt, quench and vibrations of the glass with PET-MAD, 6 runs (109 atoms): 2,207 to 2,312 s each on 4 vCPUs (AMD EPYC).", "r²SCAN relaxation of the glass in the DFT code, 6 runs (109 atoms): 179 to 1,024 s each on 16 vCPUs (AMD EPYC, Intel Xeon).", "levels of the glass in the DFT code, once with HSE06 and twice with dielectric-dependent PBE0, 6 runs (109 atoms): 311 to 602 s each on 16 vCPUs (AMD EPYC, Intel Xeon).", "melt and quench of the insulator on the channel with PET-MAD, 10 runs (299 atoms): 1,542 to 3,973 s each on 16 vCPUs (AMD EPYC).", "r²SCAN relaxation of the stack in the DFT code, 10 runs (389 atoms): 421 to 903 s each on 16 vCPUs (AMD EPYC, Intel Xeon)."]}